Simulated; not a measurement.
{"material": "Pm-3m HoHg(111) on P6₃/mmc Pt₂B(0001)", "family": "joints between two conductors", "design": {"substrate": "Pt2B", "film": "HoHg", "fit": 1}, "method": "One abrupt interface between two stoichiometric slabs in vacuum, at 0 K, with the film strained to the substrate. Indices are on the axes of each space group's standard setting. Each crystal was relaxed beforehand in r²SCAN+rVV10 in VASP. The learned potential PET-MAD ranked its faces and endings, and with D3 chose the arrangement, and but for magnetic metals and some other magnets set the film's thinning and inner displacements and each slab's far face, which DFT holds as they are. r²SCAN+rVV10 in our DFT code (PAW, 480 eV, dipole correction) relaxed up to 6 Å on each side of the interface, and the same atoms of each slab alone, for up to three pairs of endings. The values are those of the pair with the highest work of separation less the cost of its two cuts, which is the potential's less what the bare slabs gain in DFT.", "check_against_measurements": {"summary": "The works were compared with published values for 30 pairs. The 6 pairs of solid elements, whose values rest on estimated surface energies, were 0.27 J/m² off (root mean square), but the 24 of a metal on a carbide, nitride or boride, mostly measured as liquid drops and then raised by 28% (the median by which the solid metals' calculated surface energies exceed their liquids' measured surface tensions), were 1.3 J/m² too high on average, and their differences hardly beat predicting none (1.15 against 1.26 J/m²). The work functions of 41 faces, nearly all of elements, were 0.31 eV off, and 0.11 eV too low on average. Works between other compounds, and the distance, are unchecked. About a fifth of the library was added after this comparison: most of its magnets, ordered alloys and semimetals, every crystal of over 24 atoms, and those with Pr, Nd or a noble gas.", "properties": {"work of separation": {"bar": "missed, with an error in a change of 1.18 J/m², against a bar of 0.45 and 1.44 for predicting no change", "least_change_taken_as_resolved": "1.45 J/m²"}, "contact potential": {"bar": "missed, with an error in a change of 0.41 eV, against a bar of 0.30 and 0.82 for predicting no change", "least_change_taken_as_resolved": "0.45 eV"}}}, "known_limit": "Where our DFT code holds a lanthanide's 4f shell in the core, it uses pslibrary's PAW files with an added f projector. That projector was set by agreement with VASP, so a repeat in VASP isn't wholly independent.", "warnings": ["The 4f electrons of Ho are held in the core, as for a trivalent atom, by pslibrary's PAW files with an added f projector that was set by agreement with VASP.", "Nothing tests how far the two crystals would react in time, or whether this interface could be grown. Other faces, endings or oxygen contents can give very different values."], "substrate": {"formula": "Pt2B", "space_group": "P6_3/mmc", "lattice_lengths_A": [2.923, 2.923, 10.326], "face": "(0001)", "cells_in_the_ending": 1, "outer_planes_before_relaxing": "Pt, B at 1.4 Å, Pt at 2.8 Å", "on_the_relaxed_bare_face": "each element's outermost atom lies at a depth of 0.0 Å for Pt and 1.4 Å for B", "bare_work_function_eV": 5.43}, "film": {"formula": "HoHg", "space_group": "Pm-3m", "lattice_lengths_A": [3.66, 3.66, 3.66], "face": "(111)", "cells_in_the_ending": 1, "outer_planes_before_relaxing": "Hg, Ho at 1.1 Å, Hg at 2.1 Å", "on_the_relaxed_bare_face": "each element's outermost atom lies at a depth of 0.0 Å for Hg and 0.9 Å for Ho", "note": "The lattice lengths are the unstrained crystal's, and the bare levels the strained film's.", "bare_work_function_eV": 4.09}, "fit": "1 cell of HoHg(111) on 3 of Pt₂B(0001), with [1-10] along [1-100], in 22.2 Å² and 39 atoms; the film is strained by −2.2% and −2.2% in the plane and +1.9% along its normal", "values": {"work_of_separation_J_per_m2": 3.39, "shortest_distance_across_A": 2.81, "contact_potential_eV": -1.34}, "standard_errors": {"work_of_separation_J_per_m2": 0.06, "contact_potential_eV": 0.69, "shortest_distance_across_A": 0.08}, "definitions": {"work_of_separation_J_per_m2": "The energy to part the interface into two relaxed slabs, with the film still strained.", "shortest_distance_across_A": "The shortest distance between an atom of the substrate and one of the film.", "contact_potential_eV": "The film's work function less the substrate's, on the bare faces that join.", "standard_errors": "Rough allowances for tied endings, a field in a slab, charge in r²SCAN's bands or a semimetal's gap on the k-mesh. They aren't statistical, and leave out the method's own error."}, "search": ["the learned potential PET-MAD, with D3's dispersion, relaxed 32 placings of 2 pairs of endings, and has a work of separation of 3.09 J/m² for this one", "Pt₂B ends, before relaxing and in one cell of its face, in Pt, B at 1.4 Å, Pt at 2.8 Å", "HoHg ends, before relaxing and in one cell of its face, in Hg, Ho at 1.1 Å, Hg at 2.1 Å", "the potential has no spin, and was given Y in place of Ho"], "other_endings": ["in the same DFT with HoHg ending in Ho, Hg at 1.1 Å, Ho at 2.1 Å, which ranks 0.10 J/m² behind: contact potential −2.71 eV and work of separation 3.26 J/m², with a bare work function of 2.71 eV for HoHg and Ho–Pt nearest across (its joined cell's furthest atom, of Pt, moved 0.40 Å)", "another pair of endings ties with the first, in this ranking or in the potential's alone, so its values could have come first"], "bonding": "shortest distance across 2.81 Å (Hg–Pt, the film's atom first); contacts within 1.17 times their covalent radii and 0.7 Å of both atoms' shortest: Hg–Pt 13.5 per nm² at 2.81–2.82 Å, Ho–Pt 13.5 per nm² at 3.01 Å", "structure": {"cell_A": [[0.0, 5.063, 0.0], [-4.385, -2.532, 0.0], [0.0, 0.0, 40.32]], "symbols": "Pt B Pt Pt B Pt Pt B Pt Pt B Pt Pt B Pt Pt B Pt Pt B Pt Pt B Pt Pt B Pt Ho Hg Ho Hg Ho Hg Ho Hg Ho Hg Ho Hg", "substrate_atoms": 27, "positions_from_the_learned_potential_A": [[-2.92, 1.68, 6.66], [-1.46, 0.84, 8.0], [-2.92, 1.69, 9.45], [-1.46, 0.84, 11.83], [-2.92, 1.69, 13.21], [-1.46, 0.84, 14.6], [-2.91, 1.69, 16.97], [-1.46, 0.84, 18.35], [-2.93, 1.66, 19.75], [-4.38, -0.85, 6.66], [-2.92, 3.37, 8.0], [-4.38, -0.84, 9.45], [-2.92, -1.69, 11.83], [-4.38, -0.84, 13.21], [-2.92, -1.69, 14.6], [-4.38, -0.85, 16.96], [-2.92, 3.37, 18.35], [-0.01, 1.71, 19.75], [-1.46, 4.21, 6.66], [-4.38, 0.84, 8.0], [-1.46, -0.84, 9.45], [-4.38, 0.84, 11.83], [-1.46, 4.22, 13.21], [-4.38, 0.84, 14.6], [-1.46, -0.84, 16.96], [-4.38, 0.84, 18.34], [-1.43, 4.22, 19.75], [-1.48, 0.84, 33.66], [-0.02, 3.37, 32.85], [-2.95, -1.69, 31.54], [-1.48, 0.85, 30.46], [-0.01, 3.37, 29.27], [-2.94, -1.69, 28.19], [-1.48, 0.84, 27.11], [-0.02, 3.38, 25.97], [-2.94, -1.69, 24.96], [-1.48, 0.85, 23.84], [-4.38, 0.84, 22.34], [-2.92, 3.37, 22.0]], "relaxed_positions_A": [[-2.92, 1.68, 6.66], [-1.46, 0.84, 8.0], [-2.92, 1.69, 9.45], [-1.46, 0.84, 11.83], [-2.92, 1.69, 13.21], [-1.46, 0.84, 14.6], [-2.93, 1.7, 16.99], [-1.48, 0.85, 18.36], [-2.95, 1.69, 19.76], [-4.38, -0.85, 6.66], [-2.92, 3.37, 8.0], [-4.38, -0.84, 9.45], [-2.92, -1.69, 11.83], [-4.38, -0.84, 13.21], [-2.92, -1.69, 14.6], [-4.41, -0.84, 16.99], [-2.94, 3.38, 18.33], [-0.02, 1.71, 19.76], [-1.46, 4.21, 6.66], [-4.38, 0.84, 8.0], [-1.46, -0.84, 9.45], [-4.38, 0.84, 11.83], [-1.46, 4.22, 13.21], [-4.38, 0.84, 14.6], [-1.48, -0.83, 16.99], [-4.4, 0.85, 18.33], [-1.46, 4.22, 19.76], [-1.48, 0.84, 33.55], [-0.01, 3.37, 32.74], [-2.94, -1.69, 31.43], [-1.47, 0.85, 30.35], [-0.01, 3.37, 29.16], [-2.93, -1.69, 28.08], [-1.47, 0.84, 27.0], [-0.0, 3.39, 25.9], [-2.93, -1.69, 24.92], [-1.48, 0.84, 23.82], [-4.4, 0.85, 22.27], [-2.94, 3.38, 22.0]], "largest_force_eV_per_A": 0.017}, "run_times": ["structure search with the learned potential PET-MAD and D3 (39 atoms): 118 s on 16 vCPUs (AMD EPYC).", "r²SCAN+rVV10 relaxation of a slab in our DFT code, 5 runs (12 to 39 atoms): 31 to 177 s each on 16 vCPUs (AMD EPYC, Intel Xeon).", "r²SCAN+rVV10 single point of a slab in our DFT code, 5 runs (12 to 39 atoms): 23 to 123 s each on 16 vCPUs (Intel Xeon)."]}